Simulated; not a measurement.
{"formula": "Ba3Lu2Zn5O11", "space_group": "F-43m", "property": "effective masses", "method": {"name": "r²SCAN without spin–orbit coupling or phonons, as the bare bands' conductivity masses, averaged over each edge's carriers at 300 K", "program": "The DFT code and BoltzTraP2 26.3.1", "known_error": "In our tests against HSE06 with spin–orbit coupling, r²SCAN's mean masses were 8% off for the electrons of 12 semiconductors and 13% off for the holes of nine, which were mostly too light."}, "notes": ["The distance to the next band is the least at one k-point, among the states within 0.1 eV of the edge.", "Spin–orbit coupling splits a degenerate valence top, and in our tests on nine cubic crystals made the holes' density-of-states mass 1.8 times lighter.", "r²SCAN puts lutetium's filled 4f level too high, so it may form the valence top here or mix into it, where a real crystal's doesn't.", "The remaining notes are on the crystal's structure and ground state.", "The gap in r²SCAN is typically 20 to 30% too narrow, by our tests."], "values": {"electron_mass_mₑ": 0.39, "electron_density_of_states_mass_mₑ": 0.38, "effective_density_of_conduction_states_at_300_K_per_cm3": 5.9e+18, "conduction_bottom_at": "Γ", "distance_to_the_next_conduction_band_eV": 1.79, "hole_mass_mₑ": 2.4, "hole_density_of_states_mass_mₑ": 6.1, "effective_density_of_valence_states_at_300_K_per_cm3": 3.8e+20, "valence_top_at": "Γ", "distance_to_the_next_valence_band_eV": 0.0}, "structure": {"cell": {"a": 13.452}, "sites": [["Ba", "24f", 0.2057, 0, 0], ["Lu", "16e", 0.3362, 0.3362, 0.3362], ["Zn", "16e", 0.5835, 0.5835, 0.5835], ["Zn", "24g", 0.5833, 0.25, 0.25], ["O", "4a", 0, 0, 0], ["O", "4b", 0.5, 0.5, 0.5], ["O", "16e", 0.169, 0.169, 0.169], ["O", "16e", 0.8416, 0.8416, 0.8416], ["O", "48h", 0.1659, 0.1659, 0.4996]], "relaxed_in": "r²SCAN", "starting_structure": "a measured one from the Crystallography Open Database"}, "ground_state": {"method": "r²SCAN", "program": "dft", "energy_above_hull_meV_per_atom": 0, "magnetic_order": "none"}, "notes_on_the_results": {"notes": ["Three bands meet at the valence top, to within 5 meV."]}, "run_times": {"this_property": ["r²SCAN single point with band energies, 5 runs (42 atoms, 16 k-points): from 17 s (bands at 10 k-points) to 5.0 min (bands at 320 k-points) on 16 vCPUs (AMD EPYC), summing to 11 min.", "r²SCAN single point with band energies (42 atoms, 16 k-points, bands at 2 k-points): 15 s on 4 vCPUs (AMD EPYC).", "BoltzTraP2, band interpolation and Boltzmann transport (42 atoms, 7 bands, 126 irreducible k-points): 5 s on 4 vCPUs (Intel Xeon).", "Together these used 3.0 vCPU-hours."]}}